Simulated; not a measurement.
{"formula": "La3ZnAlS7", "space_group": "P6_3", "property": "point defect", "of": {"defect": "S vacancy", "site": ["S", "6c", 0.1037, 0.5831, 0.2723]}, "method": {"name": "r²SCAN supercell at one k-point, searched from several starting structures in PBEsol, corrected for its size, and set against HSE06's band edges", "program": "VASP 6.6.1, with our DFT code for the band edges and the permittivity, and pydefect 0.10.1 for the correction", "known_error": "Seven anion vacancies' levels were 0.6 eV from measured ones on average; formation energies were 0.5 eV off for Schottky and Frenkel pairs, nearly all in halides, and a like calculation of neutral oxygen vacancies was 0.8 eV off."}, "notes": ["The remaining notes are on the crystal's structure and ground state.", "The gap in r²SCAN is typically 20 to 30% too narrow, by our tests."], "caution": "Some of these results are doubtful; see the notes after them.", "values": {"host_band_gap_eV": 3.31, "stable_charges": [2, 0], "further_charges_may_be_stable": true, "transition_levels": [{"charges": "+2/0", "above_valence_band_eV": 2.1, "below_conduction_band_eV": 1.21}], "formation_energy_with_fermi_level_at_valence_band_top_eV": {"+2": -2.3, "+1": -0.13, "0": 1.91}, "formation_energy_with_fermi_level_in_mid_gap_eV": 1.01, "growth_for_these_energies": {"favours_the_defect": "most", "chemical_potentials_from_elements_at_0_K_eV": {"S": -1.96}, "in_equilibrium_with": ["the phases into which the crystal would decompose, in its place", "elemental Zn", "solid ZnS from the Materials Project"]}, "opposite_growth": {"chemical_potentials_from_elements_at_0_K_eV": {"S": -0.32}, "in_equilibrium_with": ["the phases into which the crystal would decompose, in its place", "solid La₂S₃ from the Materials Project", "solid La₁₀S₁₉ from the Materials Project"], "adds_to_formation_energy_eV": 1.64}, "capture_of_a_carrier": {"charge_before": 0, "captures": "hole", "zero_phonon_line_eV": 2.03, "relaxation_energy_eV": 0.8, "mean_phonon_energy_meV": 33, "huang_rhys_factor": 24.1, "classical_barrier_to_nonradiative_capture_eV": 0.47, "emission_peak_if_radiative_eV": 1.23, "emission_width_at_300_K_eV": 0.51}}, "structure": {"cell": {"a": 10.277, "c": 6.118}, "sites": [["La", "6c", 0.1377, 0.3752, 0], ["Zn", "2a", 0, 0, 0.0635], ["Al", "2b", "1/3", "2/3", 0.4189], ["S", "2b", "1/3", "2/3", 0.7827], ["S", "6c", 0.0927, 0.2486, 0.5334], ["S", "6c", 0.1037, 0.5831, 0.2723]], "relaxed_in": "r²SCAN", "starting_structure": "a calculated one from the Materials Project"}, "ground_state": {"method": "r²SCAN", "program": "our DFT code", "energy_above_hull_meV_per_atom": 7, "magnetic_order": "none"}, "notes_on_the_results": {"notes": ["Charges from +2 to 0 were calculated, in a supercell of 48 atoms whose images lie 10.3 Å apart. There, at one mean-value k-point, away from Γ, VASP relaxed eight defect structures with PBEsol, and then, with r²SCAN, the best at each charge that the defect held. A relaxation stops, often at its first step in the second functional, once it is predicted to gain under 4 meV more in the first or 8 meV in the second, and that gain is counted. One that runs out of steps may have up to 50 meV left. The size correction (after Kumagai and Oba) uses a static permittivity of 14.9 to 16.4 by axis. Of three sites it is on the one that is lowest at a charge of +2, by 0.55 and 1.00 eV in PBEsol. Its other charges were started only there, and on another site its levels may differ.", "Aligned by the mean electrostatic potential, HSE06's valence-band top lies 0.37 eV below r²SCAN's, and its conduction-band bottom 0.20 eV above r²SCAN's, whose gap is 2.73 eV with the supercell's settings. Unless it is said below, a deep level stays put while those edges move, so its depth changes by that edge's shift.", "The level (+2/0) takes more than one electron at once, but there the charge +1 lies 0.07 eV higher, so near that a negative U isn't shown.", "At a charge of +2, one Al atom nearby moves 1.1 Å away from the site, and then has 4 S at 2.18 to 2.49 Å. At a charge of 0, its nearest Al (at first 2.25 Å away) moves about 0.35 Å inwards.", "These energies put the crystal 7 meV per atom above its competing phases of other formulas, which is within the functional's error, so it is taken as level with them, which narrows the chemical potentials' range or fixes them.", "At a charge of 0 the defect can capture a hole from the valence-band top, which frees 2.03 eV. The atoms then move, by 3.4 amu^½ Å in mass-weighted distance, and give 0.80 eV to phonons, so the emission peaks at 1.23 eV. Of that relaxation, 0.18 eV is the correction for the cell's size, mostly for the ions' polarisation beyond it. The motion and its forces are only those within the cell. By the forces that set off that motion, the phonons' mean energy is 33 meV, and so the Huang–Rhys factor is 24. That makes the band 0.38 eV wide at half its height in the cold, and 0.51 eV at 300 K. The two states' parabolas cross 0.47 eV up, which is the classical barrier to capture without light. Any error in HSE06's gap passes into these energies. This capture is at the level (+1/0), 2.03 eV above the valence-band top and 1.28 eV below the conduction-band bottom. That isn't among the levels above, since the state at a charge of +1 misses being stable by 0.07 eV where it comes nearest. In that state, with one unpaired electron and 45% of the atoms' spin on one Al and one La, its nearest Al (at first 2.25 Å away) moves by under 0.05 Å on average. Stiff modes rule the phonons' mean energy, so the Huang–Rhys factor is a lower bound. In our tests in GaN, this method's emission peaks were 0.15 to 0.9 eV too low.", "Much of the conduction-band bottom lies on La, whose 4f levels r²SCAN misplaces, so the defect's levels are less sure than usual. No run was made at a negative charge, since the search stops where PBEsol shows no level of the defect's own for more electrons, so such a state isn't ruled out.", "A separate search, for the crystal's doping limits, found this defect lower, with a formation energy at the valence-band top of 3.88 eV at a charge of −1 and 6.57 eV at −2, though perhaps on another site. So a stable charge or a level may be missing or wrong here.", "With the Fermi level less than 1.15 eV above the valence-band top its energy is below zero, so it would form until it had pushed the Fermi level back.", "Only the nearest neighbours are listed, so longer bonds may be left out. HSE06 often makes so wide a gap too narrow, by a few tenths of an eV or, in the widest, by over 2 eV, so levels may lie further from one edge or both than is given, and one just inside the true gap may be missed. The edges' error also passes into the formation energies of charged states, and of those with a shallow or localised carrier.", "The remaining notes are on the crystal's structure and ground state.", "The crystal's relaxation moved far from the starting structure."]}, "run_times": {"this_property": ["Our DFT code, r²SCAN single point (24 atoms, 36 k-points): 20 s on 4 vCPUs (AMD EPYC).", "Our DFT code, HSE06 single point with band energies (24 atoms, 36 k-points, bands at 4 k-points): 4.5 min on 32 vCPUs (AMD EPYC).", "Our DFT code, r²SCAN single point with band energies (24 atoms, 45 k-points, bands at 4 k-points): 27 s on 4 vCPUs (AMD EPYC).", "Our DFT code, r²SCAN DFPT Γ-point phonons, permittivity and Born charges with their ground state (24 atoms, 45 k-points, further k-points of its own for the field's response): 2.3 min on 16 vCPUs (AMD EPYC).", "pydefect, finite-size charge corrections, 10 runs: 2 to 3 s each on 4 vCPUs (AMD EPYC), summing to 24 s.", "Its runs, timed or not, include those on the perfect crystal, and any on an element, but not those behind its hull of competing phases."]}}